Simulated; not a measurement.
{"formula": "Rb2ThO3", "space_group": "C2/m", "property": "band gap", "method": {"name": "HSE06, without phonons or spin–orbit coupling, but for the values that name the coupling", "program": "dft", "known_error": "In our tests on crystals other than halides to which it gave 4 to 6 eV, HSE06 missed 14 measured band gaps by 0.4 eV on average, nearly always too narrow, and 28 edges of absorption by as much, either way."}, "notes": ["The change that spin–orbit coupling makes to the gap is from HSE06 made self-consistent with it.", "Coordinates of k are in the reciprocal axes of the conventional cell."], "values": {"band_gap_eV": 4.83, "gap_type": "indirect", "valence_top_at": "zone-boundary point k = (0.5, 0.5, −0.5)", "conduction_bottom_at": "Γ", "least_direct_gap_eV": 4.88, "least_direct_gap_at": "Γ", "band_gap_with_spin_orbit_eV": 4.68, "least_direct_gap_with_spin_orbit_eV": 4.72}, "structure": {"cell": {"a": 6.529, "b": 11.261, "c": 6.974, "beta": 108.59}, "sites": [["Rb", "2a", 0, 0, 0], ["Rb", "2d", 0, 0.5, 0.5], ["Rb", "4g", 0, 0.3444, 0], ["Th", "4h", 0, 0.1672, 0.5], ["O", "4i", 0.1706, 0, 0.6866], ["O", "8j", 0.2368, 0.1977, 0.3104]], "relaxed_in": "r²SCAN", "starting_structure": "a calculated one from the Alexandria database"}, "ground_state": {"method": "r²SCAN", "program": "dft", "energy_above_hull_meV_per_atom": 0, "band_gap_eV": 3.97, "band_gap_with_spin_orbit_eV": 3.83, "magnetic_order": "none"}, "run_times": {"this_property": ["HSE06 single point with band energies, 2 runs (12 atoms, 3×3×3 k-mesh): 7 s (bands at 2 k-points) and 29 s (bands at 7 k-points) on 16 vCPUs.", "HSE06+SOC single point with band energies (12 atoms, 3×3×3 k-mesh, bands at 2 k-points): 3.2 min on 16 vCPUs (Intel Xeon).", "Together these used 61 vCPU-minutes."]}}